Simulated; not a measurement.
{"formula": "Na2RaFeV2O8", "space_group": "C2/m", "property": "magnetic ground state among collinear orders", "method": {"name": "r²SCAN+U (U = 2.5 eV on Fe and 1 eV on V)", "program": "dft", "known_error": "On oxides and halides with a U in our tests, it told rightly whether a magnet has a net moment or is an antiferromagnet in 158 of 184, missed measured ordered moments by 0.3 μB on average, and gave an order to 10 of 11 that really have none."}, "notes": ["The moments are spins alone, and a site's is that within a sphere whose radius is about 0.4 of its atom's shortest bond.", "The values with spin–orbit coupling rest on a further run, with no atom moved and the spins started along c. All the others leave it out.", "Nearly all the compounds of Ra from which the hull is built are copies of like elements' compounds, so a missing competing phase is likelier than usual.", "In our tests on oxides, the gap in r²SCAN with a U missed measured ones by 0.5 eV on average, and was about as often too wide as too narrow.", "With a U, an order of the d orbitals can distort a crystal far more than it really does."], "caution": "Some of these results are doubtful; see the notes after them.", "structure": {"cell": {"a": 9.825, "b": 5.595, "c": 7.167, "beta": 90.02}, "sites": [["Na", "4i", 0.3363, 0, 0.6674], ["Ra", "2a", 0, 0, 0], ["Fe", "2c", 0, 0, 0.5], ["V", "4i", 0.333, 0, 0.2337], ["O", "4i", 0.1701, 0, 0.3179], ["O", "4i", 0.3349, 0, 0.9973], ["O", "8j", 0.0856, 0.2528, 0.6784]], "relaxed_in": "r²SCAN+U (U = 2.5 eV on Fe and 1 eV on V)", "starting_structure": "a guess, made by putting other elements into another crystal's structure, with its cell estimated from like compounds, by learned potentials and a fit to DFT's volumes"}, "values": {"magnetic_order": "ferromagnetic", "kind_of_order_is_decided_in_this_method": false, "net_moment_μB_per_formula_unit": 4.0, "magnetisation_T": 0.24, "site_moments_μB": {"Fe": 3.46, "V": 0.04}, "with_spin_orbit": {"sizes_of_spin_moments_μB": {"Fe": 3.46}, "net_spin_moment_μB_per_formula_unit": 4.0}, "without_it_on_the_same_k_points": {"sizes_of_spin_moments_μB": {"Fe": 3.46}, "net_spin_moment_μB_per_formula_unit": 4.0}, "list_of_orders": [{"order": "spins opposed in none of the Fe–Fe pairs at 5.60 Å, none at 5.65 Å and all at 7.17 Å", "energy_meV_per_magnetic_atom": -0.1}, {"order": "parallel spins", "energy_meV_per_magnetic_atom": 0}, {"order": "spins opposed in all of the Fe–Fe pairs at 5.60 Å, half at 5.65 Å and none at 7.17 Å", "energy_meV_per_magnetic_atom": 0.6}, {"order": "spins opposed in all of the Fe–Fe pairs at 5.60 Å, half at 5.65 Å and all at 7.17 Å", "energy_meV_per_magnetic_atom": 0.7}]}, "ground_state": {"method": "r²SCAN+U", "program": "dft", "energy_above_hull_meV_per_atom": 0}, "notes_on_the_results": {"notes": ["By their coarse meshes of k-points, the list's energies can be several meV off.", "The crystal's relaxation began in space group P-3m1 with 14 atoms in the primitive cell, and didn't keep that symmetry.", "The magnetic order is undecided, since the lowest states are too close to rank with confidence. One of them has opposed spins and no net moment, and the values are for another.", "No state is clearly lower than this one, of those found from seven collinear starts. The list's distances and energies, per Fe, are from rougher runs with fewer k-points, on the structure relaxed from parallel spins. With the full k-points, and relaxed only where that promised a gain, the best other state lies 0.1 meV per Fe lower. That is so slight that parallel spins are shown by convention. The gap depends on the order: in r²SCAN+U and on the same k-points, another state, with opposed spins and no net moment, has a gap that is 0.07 eV wider. In the rougher runs, an opposed order at +0.9 meV per Fe has a gap in r²SCAN+U that is 0.28 eV wider than parallel spins'. The list leaves out further states, from +0.9 up.", "The electrons with a U may settle in several states, and this is the lowest that a search found in this cell. The orbitals with a U have less symmetry than the starting structure, and the atoms were free to follow. A run that starts from free atoms' orbitals, with high parallel spins, ends instead in a metal. Before DFT's relaxation, which may have begun from a structure that a learned potential had relaxed, that lies 30 meV per atom above the lowest state that a search of the orbitals finds."]}}